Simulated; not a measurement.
{"formula": "Ni4Cu3Sn", "space_group": "Pmma", "property": "Mössbauer parameters", "of": {"nucleus": "119Sn"}, "method": {"name": "r²SCAN", "program": "dft", "known_error": "In our tests its isomer shifts missed 27 measured ones by 0.12 mm/s on average, and its splittings were typically a quarter off, and too large for tin(II)."}, "notes": ["The parameters are for atoms at rest. Velocities are for the γ ray of 23.87 keV. The splitting has the sign of eQVzz, for the excited level's tabulated quadrupole moment Q of −132 mb (Stone, IAEA, INDC(NDS)-0833, 2021).", "The isomer shift is against CaSnO₃ or SnO₂, from the density at the nucleus by a straight line that is fitted to the measured shifts of 27 sites. How well it ranks similar crystals hasn't been tested.", "Spin–orbit coupling is left out, which can move the gradients at and beside Sn. In our tests it moved some heavy elements' by next to nothing, and Bi's in Bi₂Se₃ by over half."], "values": {"sites": {"Sn": {"isomer_shift_mm_per_s": 1.36, "quadrupole_splitting_mm_per_s": 0.34, "Vzz_1e21_V_per_m2": -4.12, "asymmetry": 0.1, "Vzz_axis": "at 47° to its shortest bond (to Ni)"}}}, "structure": {"cell": {"a": 8.298, "b": 5.334, "c": 4.303}, "sites": [["Ni", "4g", 0, 0.2364, 0], ["Ni", "4k", 0.25, 0.2363, 0.368], ["Cu", "2c", 0, 0, 0.5], ["Cu", "2e", 0.25, 0, 0.87], ["Cu", "2f", 0.25, 0.5, 0.8987], ["Sn", "2d", 0, 0.5, 0.5]], "relaxed_in": "r²SCAN", "starting_structure": "a calculated one from the Alexandria database"}, "ground_state": {"method": "r²SCAN", "program": "dft", "energy_above_hull_meV_per_atom": 58, "magnetic_order": "none"}, "notes_on_the_results": {"notes": ["By Löwdin's projections, Sn's valence shell holds 1.44 s and 3.25 p electrons, of which the p orbital along the axis of Vzz holds 1.11 electrons, and the two across it 1.07 each on average. These counts move charge from anions to cations, so they compare only between sites with like neighbours, and to about 0.03 electron. In our tests an imbalance of under 0.2 electron followed the gradient poorly. In a few test crystals an s electron was worth about +3.6 mm/s of shift, and a p electron −0.4."]}, "run_times": {"this_property": ["r²SCAN single point with electric field gradients, 2 runs (16 atoms): 36 s (480 k-points) and 55 s (990 k-points) on 16 vCPUs (Intel Xeon).", "r²SCAN single point (16 atoms, 480 k-points): 37 s on 16 vCPUs (Intel Xeon).", "Together these used 34 vCPU-minutes."]}}